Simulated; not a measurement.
{"formula": "EuRu4Sb12", "space_group": "Im-3", "property": "the elastic constants, and the bulk, shear and Young's moduli, in HSE06+D3", "method": {"name": "small strains in HSE06, starting from the crystal as relaxed in HSE06+D3", "program": "dft", "run_in": "HSE06+D3", "by_quantity": ["elastic constant C₁₁, elastic constant C₁₂, elastic constant C₁₃, elastic constant C₃₃, elastic constant C₄₄, elastic constant C₆₆, isotropic Poisson's ratio, isotropic shear modulus, isotropic Young's modulus: HSE06+D3; perhaps far from converged in the k-mesh"], "in_general": "The crystal is relaxed in HSE06, with D3 dispersion if its ground state is in HSE06+D3 or has layers, chains or molecules, and strained slightly along each independent direction, in its magnetic order. Each cell's atoms are relaxed on a coarse k-mesh, and r²SCAN's change of stress on a fine one corrects for that, except in magnetic, correlated or nearly gapless insulators. The moduli are Hill's means at 0 K. The DFT code relaxes the crystal and each strained cell's atoms, and gives the stresses. Our own scripts combine them and fit the constants.", "caveats": ["A hybrid's shear constants of a metal may be far from converged on this k-mesh, and any instability may be the mesh's. In one test in PBE0, C₁₁ − C₁₂ ran from −29 to +86 GPa over five meshes.", "Those differ slightly, which adds to the error of any difference between the runs, and can by itself fail a check."]}, "caution": "Some of these results are doubtful; see the notes after them.", "structure": {"cell": {"a": 9.146}, "sites": [["Eu", "2a", 0, 0, 0], ["Ru", "8c", 0.25, 0.25, 0.25], ["Sb", "24g", 0, 0.1582, 0.3439]], "relaxed_in": "HSE06+D3", "starting_structure": "a calculated one from the Materials Project"}, "values": {"bulk_modulus_in_HSE06+D3_in_GPa": 121, "shear_modulus_in_HSE06+D3_in_GPa": 55, "Young's_modulus_in_HSE06+D3_in_GPa": 142}, "notes_on_the_results": {"notes": ["The DFT code strained the relaxed crystal in HSE06+D3. Its largest moment is 6.96 μB. Its stresses are corrected for a coarse k-mesh by runs of r²SCAN+rVV10. r²SCAN has next to no gap there, so that correction is rough. In our tests on six metals, a third fewer k-points along each axis of the coarse mesh moved the bulk modulus by up to 1% and the shear modulus by up to 17%. None of the six had moments, and a magnet's moduli may move more.", "Elastic constants in GPa (atoms relaxed under strains of about 2%): C₁₁ = 228, C₁₂ = 67.9, C₄₄ = 42.1.", "A polycrystal, by Hill's mean: bulk modulus 121 GPa, shear modulus 54.6 GPa, Young's modulus 142 GPa, Poisson's ratio 0.30.", "Held at HSE06+D3's lattice and not its own, and with its atoms relaxed, r²SCAN+rVV10 gives a bulk modulus of 134 GPa and a shear modulus of 57.3 GPa."], "on_the_method": {"caveats": ["The DFT code strained the relaxed crystal in HSE06+D3. Its largest moment is 6.96 μB. Its stresses are corrected for a coarse k-mesh by runs of r²SCAN+rVV10.", "r²SCAN has next to no gap there, so that correction is rough. In our tests on six metals, a third fewer k-points along each axis of the coarse mesh moved the bulk modulus by up to 1% and the shear modulus by up to 17%."]}}, "run_times": {"this_calculation": ["r²SCAN+rVV10 relaxation in a fixed cell for the elastic constants, 3 runs (17 atoms, 8×8×8 k-mesh, spin-polarised): from 1.8 min (4 steps) to 8.0 min (5 steps) on 16 vCPUs (AMD EPYC), summing to 17 min.", "HSE06+D3 relaxation in a fixed cell for the elastic constants, 3 runs (17 atoms, 3×3×3 k-mesh, spin-polarised): from 3.5 min (3 steps) to 23 min (5 steps) on 16 vCPUs (AMD EPYC), summing to 43 min.", "r²SCAN+rVV10 single point for the elastic constants (17 atoms, 3×3×3 k-mesh, spin-polarised): 14 s on 4 vCPUs (Intel Xeon).", "r²SCAN+rVV10 single point for the elastic constants, 2 runs (17 atoms, 3×3×3 k-mesh, spin-polarised): 7 to 8 s each on 16 vCPUs (AMD EPYC).", "r²SCAN+rVV10 single point for the elastic constants, 3 runs (17 atoms, 8×8×8 k-mesh, spin-polarised): 36 s to 3.4 min each on 16 vCPUs (AMD EPYC), summing to 6.5 min.", "Together these used 18 vCPU-hours."]}}